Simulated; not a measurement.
{"formula": "BaPd(PO4)2", "space_group": "C2/m", "property": "point defect", "of": {"defect": "interstitial Ba"}, "method": {"name": "HSE06 supercell at one k-point, with the atoms held where r²SCAN left them after a search in PBEsol, and corrected for its size", "program": "VASP 6.6.1, with our DFT code for the band gap and the permittivities, and pydefect 0.10.1 for the correction"}, "notes": ["Charges from +2 to 0 were calculated, in a supercell of 96 atoms whose images lie 10.6 Å apart. There, at one mean-value k-point, away from Γ, VASP relaxed eight defect structures with PBEsol, and then, with r²SCAN, the best at each charge that the defect held. A relaxation stops, often at its first step in the second functional, once it is predicted to gain under 4 meV more in the first or 8 meV in the second, and that gain is counted. One that runs out of steps may have up to 50 meV left. The size correction (after Kumagai and Oba) uses a static permittivity of 7.2 to 12.8 by axis.", "Each charge's spin was chosen at a k-point that splits degenerate levels, and in PBEsol unless another came close there, so a higher one may be the true one. Only its likeliest places were calculated, so a lower one may have been missed. Only the nearest neighbours are listed, so longer bonds may be left out.", "In such a compound of Pd, HSE06's gap may be too wide as well as too narrow, and the levels' depths err with it.", "The remaining notes are on the crystal's structure and ground state.", "In our tests on compounds of Rh, Ir, Pd, Pt or Au with oxygen or a halogen, the gap in r²SCAN was typically 30 to 50% narrower than HSE06's, which may itself be too wide."], "values": {"host_band_gap_eV": 2.6, "stable_charges": [2, 1, 0], "further_charges_may_be_stable": true, "transition_levels": [{"charges": "+2/+1", "above_valence_band_eV": 1.34, "below_conduction_band_eV": 1.26}, {"charges": "+1/0", "above_valence_band_eV": 2.04, "below_conduction_band_eV": 0.56}]}, "structure": {"cell": {"a": 7.972, "b": 5.216, "c": 7.779, "beta": 95.59}, "sites": [["Ba", "2a", 0, 0, 0], ["Pd", "2c", 0, 0, 0.5], ["P", "4i", 0.3747, 0, 0.6963], ["O", "4i", 0.2471, 0, 0.5371], ["O", "4i", 0.3152, 0, 0.8753], ["O", "8j", 0.0098, 0.2577, 0.3118]], "relaxed_in": "r²SCAN", "starting_structure": "a calculated one from the Open Quantum Materials Database"}, "ground_state": {"method": "r²SCAN", "program": "our DFT code", "energy_above_hull_meV_per_atom": 2, "magnetic_order": "none"}, "notes_on_the_results": {"notes": ["VASP then ran HSE06 on three of the defect's structures and on the perfect cell, with the atoms held. Those are the states that were stable in r²SCAN or might become so, and the hybrid hasn't tested any other charge. The valence-band top is the perfect cell's highest level, moved by r²SCAN's step from its k-point to the true top, and the gap of 2.6 eV is HSE06's by our DFT code.", "As the Fermi level rises through the gap, the defect's charge goes from +2 to +1, then 0. (+2/+1) lies 1.34 eV above the valence-band top and 1.26 eV below the conduction-band bottom. (+1/0) lies 2.04 eV above the valence-band top and 0.56 eV below the conduction-band bottom. No negative state was found to be stable in the gap.", "Counting from the valence-band top, the study from r²SCAN's energies, in the same gap, has (+2/+1) at 1.63 eV; (+1/0) at 2.05 eV. Not all of that study's levels are settled.", "At a charge of +2, it has 8 O at 2.48 to 2.79 Å, and one Ba atom has moved 0.9 Å away from it. At a charge of +1, with one unpaired electron and 68% of the atoms' spin on one Pd, it has 8 O at 2.54 to 2.87 Å and 1 P at 3.05 Å, and one Ba atom has moved 0.9 Å away from it. At a charge of 0, with two unpaired electrons and 71% of the atoms' spin on three Pd, it has 8 O at 2.54 to 2.87 Å and 2 P at 3.04 to 3.08 Å, and one Ba atom has moved 0.9 Å away from it.", "This method has missed carriers that trap themselves on low-spin Co in its oxides, so it may miss one on Pd here, and a level near a band edge may in truth be deeper. No run was made at a negative charge, since the search stops where PBEsol shows no level of the defect's own for more electrons, so such a state isn't ruled out."], "on_the_method": {"known_error": "This sort of defect wasn't checked systematically, but donors' levels deeper than 0.1 eV were 0.3 eV from measured ones on average, and anion vacancies' 0.5 eV."}}, "run_times": {"this_property": ["Our DFT code, r²SCAN single point (12 atoms, 64 k-points): 9 s on 4 vCPUs (Intel Xeon).", "Our DFT code, HSE06 single point with band energies (12 atoms, 108 k-points, bands at 9 k-points): 4.3 min on 16 vCPUs (Intel Xeon).", "Our DFT code, r²SCAN single point with band energies (12 atoms, 108 k-points, bands at 4 k-points): 15 s on 4 vCPUs (Intel Xeon).", "Our DFT code, r²SCAN DFPT Γ-point phonons, permittivity and Born charges with their ground state (12 atoms, 96 k-points, further k-points of its own for the field's response): 31 s on 16 vCPUs (Intel Xeon).", "pydefect, finite-size charge corrections, 9 runs: 2 to 3 s each on 4 vCPUs, summing to 26 s.", "Its runs, timed or not, include those on the perfect crystal, and the semilocal search for the defect's structures."]}}